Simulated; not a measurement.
{"material": "amorphous As₁₃Te₆₆Se₂₁", "family": "selector and phase-change alloys", "design": {"base": "Te", "second": "As", "second_percent": 13, "third": "Se", "third_percent": 21, "fourth": null, "fourth_percent": 0}, "nominal_atomic_percent": {"As": 13.0, "Se": 21.0, "Te": 66.0}, "method": "One cell of this glass. A learned potential (a NEP) made a melt of about 100 atoms at 1400 K. The DFT code then cooled it on r²SCAN+rVV10's own forces, from 1200 to 300 K at 14 K/ps under 0.3 GPa, at Γ, with large-core PAW datasets, a cutoff of 300 eV, a smearing of 0.15 eV, steps of 10 fs and a loose convergence of the electrons. It then relaxed the atoms and the volume at 0 K, with its usual datasets. One cell's values scatter about the glass's. The load was chosen to bring six trial glasses near their measured densities when a learned potential cooled them. So fast a quench leaves more disorder than a real glass has, and the composition may really crystallise or unmix. The DFT code calculated the cells in r²SCAN+rVV10 at Γ, without spin. A cell counts as relaxed if no force is over 0.15 eV/Å. A learned potential proposes how the ions follow a strain or a field, and directions in which it slides are pinned. That can leave one cell's modulus a fifth too high. The moduli are Voigt's averages, an upper bound. Neighbours are counted within 0.4 Å of the sum of their covalent radii but not across four-membered rings, and their means are over the atoms. The mean bond length averages each kind of bond's median. The formation energy is from the elements' crystals, in the same build and at the same cutoff but on their own k-meshes, with no correction. The electrons' responses are plain r²SCAN's. ε∞ and the Born charges are by perturbation theory, on a shifted 2×2×2 mesh. The spectrum is the DFT code's, of independent electrons on a 2×2×2 mesh, with the empty bands raised by HSE06's shift. Tauc's line is fitted where α is 100,000 to 400,000 per cm. The index is at 1550 nm, from that spectrum alone. The index leaves out the defects' absorption, below the Tauc gap or under 0.25 eV in r²SCAN. From that cut up to the foot of the range of Tauc's fit, or to 0.2 eV above the cut if that is higher, ε₂ is capped by a curve of Tauc's form, (1 − cut/E)², which is scaled to meet the spectrum there, so that ε₂ falls to zero with no step. That shape is a choice. The cut, and the share of ε₂ that the cap keeps, are the whole glass's. A nearly gapless cell's index can be a fifth from the others'. In plain r²SCAN this cell's gap is 0.73 eV at Γ, but 0.59 eV on the spectrum's mesh, so a gap at Γ overstates its band gap.", "check_against_measurements": "None of these values has been checked against measurements.", "atoms_in_the_cell": {"As": 12, "Se": 21, "Te": 65}, "density_g_per_cm3": 5.258, "youngs_modulus_gpa": null, "mean_coordination": 2.224, "mean_bond_length_angstrom": 2.665, "formation_energy_ev_per_atom": 0.097, "static_dielectric_constant": 23.739, "refractive_index": 3.948, "tauc_gap_ev": 0.845, "bulk_modulus_gpa": null, "shear_modulus_gpa": null, "electronic_dielectric_constant": 14.29, "hse06_gap_between_levels_at_gamma_ev": 1.075, "failures": [], "structure_relaxed_by_dft": {"cubic_cell_side_angstrom": 15.077, "positions_angstrom": {"As": [[9.369, 8.129, 12.4], [1.703, 6.244, 13.949], [5.881, 8.606, 7.316], [10.99, 9.034, 2.468], [3.455, 2.766, 13.801], [9.632, 5.765, 0.53], [4.517, 0.329, 5.869], [14.523, 8.189, 1.929], [3.3, 13.726, 7.302], [2.11, 0.351, 2.802], [7.711, 1.169, 8.53], [5.576, 4.88, 7.33]], "Se": [[2.084, 9.686, 12.354], [0.189, 1.625, 2.193], [4.989, 10.561, 3.994], [8.14, 1.046, 12.348], [10.852, 7.048, 13.965], [0.261, 4.599, 7.418], [5.357, 14.123, 4.008], [8.555, 3.988, 14.423], [10.191, 8.593, 6.281], [13.258, 9.904, 7.695], [7.752, 6.389, 11.951], [12.082, 3.228, 0.949], [14.327, 13.649, 8.694], [7.696, 4.229, 3.611], [2.416, 1.289, 5.135], [0.869, 6.934, 3.383], [13.277, 9.513, 13.005], [5.194, 6.428, 3.58], [12.415, 7.088, 2.465], [0.238, 3.868, 11.76], [7.118, 6.558, 6.691]], "Te": [[3.199, 11.634, 2.505], [14.795, 8.508, 9.155], [13.644, 5.975, 8.829], [11.468, 2.73, 11.437], [10.979, 7.981, 10.308], [5.237, 12.035, 7.631], [8.756, 10.74, 6.352], [3.554, 5.341, 5.366], [10.624, 11.801, 14.784], [9.162, 0.929, 6.361], [9.746, 4.946, 8.206], [2.475, 7.661, 6.425], [9.533, 0.25, 10.284], [2.784, 4.468, 0.762], [5.449, 1.739, 0.141], [10.343, 2.031, 14.579], [11.806, 3.101, 8.689], [11.391, 2.515, 3.346], [0.389, 4.265, 2.994], [12.549, 14.004, 14.482], [12.813, 14.599, 2.591], [7.667, 3.686, 9.459], [9.273, 12.086, 12.421], [7.41, 9.428, 9.278], [4.81, 4.286, 12.184], [10.088, 4.79, 4.181], [1.933, 14.279, 14.761], [13.775, 3.982, 5.446], [11.15, 14.366, 7.463], [6.053, 13.058, 10.108], [4.584, 1.09, 9.629], [7.258, 6.975, 0.95], [9.569, 12.287, 8.475], [1.965, 11.861, 6.03], [4.012, 2.351, 2.408], [7.244, 0.521, 2.962], [7.203, 13.858, 13.2], [14.552, 13.119, 5.98], [3.203, 8.358, 14.227], [14.135, 8.81, 5.507], [3.297, 3.531, 10.01], [3.992, 8.465, 2.803], [12.528, 10.506, 3.996], [5.72, 10.765, 13.966], [12.977, 4.774, 12.476], [10.523, 13.079, 3.455], [14.775, 1.092, 8.624], [1.209, 6.166, 11.34], [9.028, 8.076, 4.072], [11.919, 10.535, 11.003], [6.075, 8.248, 11.397], [14.13, 1.035, 5.751], [6.526, 3.026, 5.585], [8.658, 13.676, 1.48], [12.505, 13.764, 11.622], [3.766, 12.582, 11.555], [0.168, 11.023, 13.461], [15.009, 13.027, 2.989], [3.274, 0.244, 12.103], [3.954, 7.608, 8.777], [4.838, 12.765, 0.627], [7.811, 9.651, 0.434], [0.053, 14.736, 11.484], [14.371, 6.673, 14.865], [14.971, 0.96, 14.048]]}}, "notes_on_the_results": {"why_null": "Values of youngs_modulus_gpa, bulk_modulus_gpa and shear_modulus_gpa that aren't known to be sound are left out."}, "run_times": ["melt and quench on a learned NEP in LAMMPS, and an anneal on PET-MAD-S 1.6, of which only 4 hot melts are used here, 6 runs (98 to 102 atoms): 977 to 1,087 s each on 4 vCPUs (AMD EPYC).", "r²SCAN+rVV10 dynamics in the DFT code, for one of a quench's four stages, 16 runs (98 to 102 atoms): 194 to 263 s each on one H100.", "r²SCAN+rVV10 relaxation, 4 runs (98 to 102 atoms): 194 to 675 s each on 8 vCPUs (AMD EPYC, Intel Xeon).", "r²SCAN optical spectrum and HSE06 levels in the DFT code, 4 runs (98 to 102 atoms): 222 to 301 s each on 16 vCPUs (Intel Xeon).", "r²SCAN+rVV10 elastic constants in the DFT code, with the ions' moves proposed by the learned potential PET-MAD-S 1.6, 4 runs (98 to 102 atoms): 240 to 1,112 s each on 16 vCPUs (AMD EPYC, Intel Xeon).", "r²SCAN response to a field in the DFT code, 3 runs (98 to 102 atoms): 23 to 26 s each on one H100.", "r²SCAN+rVV10 force constants in the DFT code, along moves proposed by the learned potential PET-MAD-S 1.6, 3 runs (98 to 102 atoms): 167 to 306 s each on 16 vCPUs (AMD EPYC, Intel Xeon)."]}